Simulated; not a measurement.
{"formula": "BiB3O6", "space_group": "P2_1/c", "property": "band gap under pressure", "method": {"name": "r²SCAN, from cells of slightly less and more volume with the shape and atoms relaxed, at 0 K", "program": "dft", "known_error": "In our tests of r²SCAN on nine mostly stiff crystals without moments, the gap's dE/d ln V was on average 1.0 eV from the measured one and its dE/dP 7 meV per GPa, though a soft crystal's error per GPa can be many times that."}, "notes": ["The slopes leave out spin–orbit coupling, which can change them.", "The remaining notes are on the crystal's structure and ground state.", "With spin–orbit coupling a gap in r²SCAN is usually too narrow, so it needn't be nearer the real one than the gap without."], "structure": {"cell": {"a": 4.425, "b": 6.735, "c": 14.001, "beta": 95.59}, "sites": [["Bi", "4e", 0.2206, 0.2017, 0.069], ["B", "4e", 0.1216, 0.081, 0.3599], ["B", "4e", 0.1726, 0.6899, 0.7476], ["B", "4e", 0.3436, 0.7409, 0.088], ["O", "4e", 0.0635, 0.1816, 0.2672], ["O", "4e", 0.158, 0.5632, 0.0936], ["O", "4e", 0.233, 0.6187, 0.8406], ["O", "4e", 0.2338, 0.6306, 0.506], ["O", "4e", 0.3413, 0.1891, 0.4273], ["O", "4e", 0.346, 0.6393, 0.6763]], "relaxed_in": "r²SCAN", "starting_structure": "a calculated one from the Materials Project"}, "values": {"gap_slope_with_pressure_meV_per_GPa": 43.9, "gap_slope_with_log_volume_eV": -4.2, "least_direct_gap_slope_with_log_volume_eV": -5.3, "hydrostatic_bulk_modulus_GPa": 95.6}, "measured": ["Measured on Bi(BO2)3 (C2): bulk modulus 38 GPa (high-pressure powder XRD)."], "ground_state": {"method": "r²SCAN", "program": "dft", "energy_above_hull_meV_per_atom": 6, "band_gap_eV": 4.6, "band_gap_with_spin_orbit_eV": 3.76, "magnetic_order": "none"}, "notes_on_the_results": {"notes": ["With 2% less and more volume (steps of 0.02 in ln V), and the shape and atoms relaxed, the pressure changes by +2.05 and −1.77 GPa, which is a bulk modulus of 95.6 GPa. Each 1% of volume changes a by 0.34%, b by 0.31% and c by 0.34%, and the angles too.", "The r²SCAN gap changes by +82 meV when squeezed and by −86 meV when stretched, so dE/d ln V is −4.20 eV and dE/dP is 43.9 meV per GPa.", "The least direct gap changes by +106 meV when squeezed and by −106 meV when stretched, so its dE/d ln V is −5.30 eV and its dE/dP is 55.4 meV per GPa.", "The remaining notes are on the crystal's structure and ground state.", "The crystal lies 6 meV per atom above another structure of this formula, one from the Materials Project in space group Pca2_1.", "Without spin–orbit coupling, a wide gap in r²SCAN of an oxide of Bi is typically within about 10% of the measured edge of absorption."]}, "run_times": {"this_property": ["r²SCAN relaxation in a fixed cell, 9 runs (40 atoms, 96 k-points): from 31 s (4 steps) to 64 s (8 steps) on 16 vCPUs (AMD EPYC), summing to 6.6 min.", "r²SCAN single point with band energies, 3 runs (40 atoms): from 11 s (30 k-points, bands at 36 k-points) to 14 s (24 k-points, bands at 38 k-points) on 16 vCPUs (AMD EPYC), summing to 38 s.", "Together these used 1.9 vCPU-hours."]}}